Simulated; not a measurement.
{"formula": "Hf2ON2", "space_group": "P1", "property": "band gap", "method": {"name": "HSE06, without phonons or spin–orbit coupling, but for the values that name the coupling", "program": "dft", "known_error": "In our tests on 150 semiconductors to which it gave 1 to 4 eV, HSE06 missed the measured gap by 0.3 eV on average, and was up to about 1 eV too narrow in ionic ones."}, "notes": ["HSE06's band edges were sought on its k-mesh, at points where the ground state's bands lie at or near their edges, and where its own levels pointed to a narrower gap. So a place that symmetry doesn't fix is usually taken from those bands, and is only rough.", "The change that spin–orbit coupling makes to the gap is from HSE06 made self-consistent with it.", "Coordinates of k are in the reciprocal axes of the conventional cell."], "structure": {"cell": {"a": 8.684, "b": 8.697, "c": 8.715, "alpha": 109.47, "beta": 109.41, "gamma": 109.33}, "sites": [["Hf", "1a", 0, 0, 0], ["Hf", "1a", 0, 0.4886, 0.4977], ["Hf", "1a", 0.0416, 0.7482, 0.2729], ["Hf", "1a", 0.2101, 0.4549, 0.2372], ["Hf", "1a", 0.2378, 0.7639, 0.0168], ["Hf", "1a", 0.2464, 0.2767, 0.5192], ["Hf", "1a", 0.2746, 0.0185, 0.7234], ["Hf", "1a", 0.4671, 0.2469, 0.2112], ["Hf", "1a", 0.4857, 0.4872, 0.9688], ["Hf", "1a", 0.4917, 0.9795, 0.4898], ["Hf", "1a", 0.5259, 0.7382, 0.7748], ["Hf", "1a", 0.7128, 0.955, 0.2414], ["Hf", "1a", 0.7489, 0.1961, 0.9528], ["Hf", "1a", 0.7543, 0.7077, 0.4564], ["Hf", "1a", 0.7824, 0.5264, 0.7389], ["Hf", "1a", 0.965, 0.2356, 0.699], ["O", "1a", 0.2325, 0.9787, 0.9442], ["O", "1a", 0.4636, 0.5006, 0.2222], ["O", "1a", 0.5094, 0.0379, 0.2582], ["O", "1a", 0.5483, 0.2687, 0.0082], ["O", "1a", 0.7207, 0.2625, 0.7227], ["O", "1a", 0.7625, 0.765, 0.7149], ["O", "1a", 0.7655, 0.7225, 0.2139], ["O", "1a", 0.9462, 0.4549, 0.2119], ["N", "1a", 0.0031, 0.2292, 0.9536], ["N", "1a", 0.0282, 0.765, 0.5332], ["N", "1a", 0.0411, 0.5217, 0.7608], ["N", "1a", 0.2264, 0.2511, 0.7637], ["N", "1a", 0.2422, 0.2182, 0.2574], ["N", "1a", 0.2584, 0.023, 0.4715], ["N", "1a", 0.2686, 0.5393, 0.5186], ["N", "1a", 0.2712, 0.7156, 0.2478], ["N", "1a", 0.4523, 0.7173, 0.9789], ["N", "1a", 0.4898, 0.952, 0.7183], ["N", "1a", 0.5345, 0.4809, 0.7518], ["N", "1a", 0.719, 0.4439, 0.4538], ["N", "1a", 0.7319, 0.9516, 0.4963], ["N", "1a", 0.7718, 0.001, 0.0339], ["N", "1a", 0.9604, 0.216, 0.4377], ["N", "1a", 0.9822, 0.7543, 0.0218]], "relaxed_in": "r²SCAN", "starting_structure": "a calculated one from the Materials Project"}, "values": {"band_gap_eV": 3.04, "gap_type": "indirect", "valence_top_at": "near k = (−0.33, 0.35, 0.26)", "conduction_bottom_at": "Γ", "least_direct_gap_eV": 3.11, "least_direct_gap_at": "Γ", "band_gap_with_spin_orbit_eV": 3.02, "least_direct_gap_with_spin_orbit_eV": 3.11}, "ground_state": {"method": "r²SCAN", "program": "dft", "energy_above_hull_meV_per_atom": 2, "band_gap_eV": 2.32, "band_gap_with_spin_orbit_eV": 2.3, "magnetic_order": "none"}, "run_times": {"this_property": ["HSE06 single point with band energies (40 atoms, 3×3×3 k-mesh, bands at 9 k-points): 5.7 min on 32 vCPUs (Intel Xeon).", "HSE06 single point with band energies (40 atoms, 8 k-points, bands at 1 k-point): 2.1 min on 16 vCPUs (Intel Xeon).", "HSE06+SOC single point with band energies (40 atoms, 8 k-points, bands at 1 k-point): 6.0 min on 32 vCPUs (AMD EPYC).", "Together these used 6.8 vCPU-hours."]}}